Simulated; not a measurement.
{"formula": "HfTa4Nb", "space_group": "P-3m1", "property": "optical response and colour of a metal", "method": {"name": "r²SCAN", "program": "dft", "known_error": "In our tests on 21 metals, its reflectance near 633 nm missed the measured one by 4 percentage points in the median, but by 19 to 28 in copper, TiN and AuAl₂, and in an earlier test by 38 in VN."}, "notes": ["The spectrum is that of independent particles, without local fields or spin–orbit coupling. The free electrons' damping isn't calculated, but taken as 0.1 eV. The transitions between bands are smeared by 0.1 eV, and their lifetimes, which would smooth peaks and dips, are left out.", "A reflectance is a flat surface's at normal incidence, and the colour is that of its mirror reflection in daylight. They and ε are means over polarisations. The film is free-standing and has that mean ε, and the sunlight is AM1.5G. The sphere is far smaller than the wavelength, and a value for a range is a mean over photon energy. The dip is the lowest clear local minimum from 390 to 750 nm, and its place is only rough.", "The lowest plasmon is taken as the first energy at which ε₁ rises through zero with an ε₂ under 2, or under 5 if that zero is sharp. The strongest peak of energy loss can lie far higher. Over 8 eV ε₁ often grazes zero, so the plasmon can be many eV wide, and another zero could have counted. Its energy hasn't been tested against measurement."], "structure": {"cell": {"a": 4.72, "c": 5.783}, "sites": [["Hf", "1a", 0, 0, 0], ["Ta", "2d", "1/3", "2/3", 0.1703], ["Ta", "2d", "1/3", "2/3", 0.6694], ["Nb", "1b", 0, 0, 0.5]], "relaxed_in": "r²SCAN", "starting_structure": "a calculated one from the Alexandria database"}, "values": {"unscreened_plasma_energy_of_free_electrons_eV": 6.38, "least_unscreened_plasma_energy_over_polarisations_eV": 6.26, "polarisation_of_plasmon_and_onset": "none, as they are those of the mean ε", "lowest_plasmon_eV": 20.46, "interband_onset_eV": null, "reflectance_percent": {"450 nm": 39, "550 nm": 35, "633 nm": 67, "650 nm": 72}, "permittivity_at_633_nm": {"ε1": -7.3, "ε2": 5.9}, "dip_in_reflectance": {"wavelength_nm": 520, "reflectance_percent": 33}, "interband_ε2": {"0.5 eV": 92, "0.75 eV": 26, "1 eV": 16, "1.25 eV": 12, "1.5 eV": 9.2, "2 eV": 5.3, "3 eV": 13, "5 eV": 18}, "plasmonic_quality_−ε1/ε2_at_633_nm": 1.2, "colour_CIELAB": {"L*": 71, "a*": 22, "b*": 4, "C*": 22}, "sunlight_absorbed_by_an_opaque_piece_percent": 30, "daylight_through_a_10_nm_film_percent": 51, "width_of_hyperbolic_range_eV": 0.0, "absorption_of_a_small_sphere_in_water_um2_per_um3": {"400 to 700 nm": 21, "700 to 1350 nm": 2.7}, "mean_interband_ε2_from_800_to_2500_nm": 23}, "ground_state": {"method": "r²SCAN", "program": "dft", "energy_above_hull_meV_per_atom": 83, "magnetic_order": "none"}, "notes_on_the_results": {"notes": ["The free electrons' plasma energy is 6.38 eV (6.3 across c and 6.6 along c). The mean ε₁ first rises through zero at 2.25 eV, but with an ε₂ of 6.6 that is too damped to count as a plasmon. The lowest zero that is sharp, or has little loss, is the plasmon at 20.46 eV.", "Up to 8 eV, the mean ε₂ of the transitions between bands has a local peak of 19 at 5.2 eV. It is already over 1 at 0.3 eV, the lowest energy that is looked at, so no onset is given. A clear window, in which it stays under 1 just above the plasmon, is looked for only where the plasmon lies under 5 eV.", "Between 0.5 and 5 eV, a small sphere of it in water absorbs with its most prominent peak at 2.10 eV, where its cross-section for each volume is 38 μm² per μm³ and ε is −3.7 + 5.7i for the polarisation that absorbs most. The sphere's plasmon needs ε₁ near −3.5 and a small ε₂."]}, "run_times": {"this_property": ["r²SCAN single point with independent-particle optics (6 atoms, 486 k-points, 111 bands, k·p interpolation between the k-points): 62 s on 4 vCPUs (AMD EPYC)."]}}